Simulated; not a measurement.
{"formula": "Li5La5Si4N12", "space_group": "P-4b2", "property": "point defect", "of": {"defect": "C on N's site", "site": ["N", "4g", 0.2128, 0.7128, 0]}, "method": {"name": "HSE06 supercell at one k-point, with the atoms held where r²SCAN left them after a search in PBEsol, and corrected for its size", "program": "VASP 6.6.1, with our DFT code for the band gap and the permittivities, and pydefect 0.10.1 for the correction"}, "notes": ["Each charge's spin was chosen at a k-point that splits degenerate levels, and in PBEsol unless another came close there, so a higher one may be the true one. Only the nearest neighbours are listed, so longer bonds may be left out.", "The remaining notes are on the crystal's structure and ground state.", "The gap in r²SCAN is typically 20 to 30% too narrow, by our tests."], "caution": "Some of these results are doubtful; see the notes after them.", "structure": {"cell": {"a": 11.043, "c": 5.586}, "sites": [["Li", "2c", 0, 0.5, 0], ["Li", "8i", 0.1153, 0.293, 0.1443], ["La", "2d", 0, 0.5, 0.5], ["La", "8i", 0.1178, 0.8773, 0.2672], ["Si", "8i", 0.1105, 0.7323, 0.7628], ["N", "4g", 0.2128, 0.7128, 0], ["N", "4h", 0.1722, 0.6722, 0.5], ["N", "8i", 0.0301, 0.3325, 0.8051], ["N", "8i", 0.1062, 0.8909, 0.734]], "relaxed_in": "r²SCAN", "starting_structure": "a calculated one from the Materials Project"}, "values": {"host_band_gap_eV": 3.54, "stable_charges": [1, 0, -1], "transition_levels": [{"charges": "+1/0", "above_valence_band_eV": 0.84, "below_conduction_band_eV": 2.7}, {"charges": "0/-1", "above_valence_band_eV": 1.38, "below_conduction_band_eV": 2.15}]}, "ground_state": {"method": "r²SCAN", "program": "our DFT code", "energy_above_hull_meV_per_atom": 0, "magnetic_order": "none"}, "notes_on_the_results": {"notes": ["Charges from +1 to −1 were calculated, in a supercell of 104 atoms whose images lie 11.2 Å apart. There, at one mean-value k-point, away from Γ, VASP relaxed twelve defect structures with PBEsol, and then, with r²SCAN, the best at each charge that the defect held. A relaxation stops, often at its first step in the second functional, once it is predicted to gain under 4 meV more in the first or 8 meV in the second, and that gain is counted. One that runs out of steps may have up to 50 meV left. The size correction (after Kumagai and Oba) uses a static permittivity of 17.3 to 18.5 by axis. Of three sites it is on the one that is lowest at a charge of −1, by 0.07 and 0.07 eV in PBEsol. Its other charges were started only there, and on another site its levels may differ. Of the four sites that N has, only three were calculated.", "VASP then ran HSE06 on four of the defect's structures and on the perfect cell, with the atoms held. Those are the states that were stable in r²SCAN or might become so, and the hybrid hasn't tested any other charge. The valence-band top is the perfect cell's highest level, moved by r²SCAN's step from its k-point to the true top, and the gap of 3.5 eV is HSE06's by our DFT code.", "As the Fermi level rises through the gap, the defect's charge goes from +1 to 0, then −1. (+1/0) lies 0.84 eV above the valence-band top and 2.70 eV below the conduction-band bottom. (0/−1) lies 1.38 eV above the valence-band top and 2.15 eV below the conduction-band bottom.", "Counting from the valence-band top, the study from r²SCAN's energies, in the same gap, has (+1/0) at 0.99 eV; (0/−1) at 1.53 eV.", "At a charge of −1, it has 2 Si at 1.79 Å, 2 Li at 2.23 Å and 2 La at 2.55 Å, where N had 2 Si at 1.75 Å, 2 Li at 2.24 Å and 2 La at 2.57 Å. At a charge of 0, with one unpaired electron and 53% of the atoms' spin on one C, it has 2 Si at 1.84 Å, 2 Li at 2.23 Å and 2 La at 2.58 Å, where N had 2 Si at 1.75 Å, 2 Li at 2.24 Å and 2 La at 2.57 Å. At a charge of +1, with two unpaired electrons and 50% of the atoms' spin on one C, it has 2 Si at 1.84 Å, 2 Li at 2.46 Å and 2 La at 2.66 Å, where N had 2 Si at 1.75 Å, 2 Li at 2.24 Å and 2 La at 2.57 Å.", "Much of the conduction-band bottom lies on La, whose 4f levels r²SCAN misplaces, so the defect's levels are less sure than usual.", "HSE06 often makes so wide a gap too narrow, by a few tenths of an eV or, in the widest, by over 2 eV, so levels may lie further from one edge or both than is given, and one just inside the true gap may be missed."], "on_the_method": {"known_error": "Only two deep acceptors' levels were checked, which were 0.06 and 0.13 eV deeper than measured."}}, "run_times": {"this_property": ["Our DFT code, r²SCAN single point (52 atoms, 12 k-points): 20 s on 4 vCPUs (Intel Xeon).", "Our DFT code, HSE06 single point with band energies (52 atoms, 12 k-points, bands at 2 k-points): 3.7 min on 32 vCPUs (Intel Xeon).", "Our DFT code, r²SCAN single point with band energies (52 atoms, 32 k-points, bands at 4 k-points): 20 s on 16 vCPUs (Intel Xeon).", "Our DFT code, r²SCAN DFPT Γ-point phonons, permittivity and Born charges with their ground state (52 atoms, 24 k-points, further k-points of its own for the field's response): 1.8 min on 16 vCPUs (AMD EPYC).", "pydefect, finite-size charge corrections, 20 runs: 2 to 8 s each on 4 vCPUs (AMD EPYC), summing to 64 s.", "Its runs, timed or not, include those on the perfect crystal, and the semilocal search for the defect's structures."]}}